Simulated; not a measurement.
{"formula": "V3GeN", "space_group": "Cmcm", "property": "surface energy and work function", "of": {"face": "(0 0 1)", "terminations": ["V, with N at 0.35 Å beneath it as cut", "VGe, with V at 1.57 Å beneath it as cut"]}, "method": {"name": "r²SCAN on a slab", "program": "dft", "known_error": "In our r²SCAN tests, work functions were 0.2 eV too low on average and up to 0.7 (37 faces of 16 crystals), and five elements' mean surface energies within 21% of measurement; compounds' are untested."}, "notes": ["The surface stress is rough: in our test on one face of a metal, it went from 0.8 to 1.9 N/m with the mesh and the thickness.", "The cut breaks 32.9 V–V (2.73 to 3.15 Å), 19.7 V–Ge (2.55 to 2.56 Å) and 6.6 V–N (1.96 Å) bonds per nm², for the two new faces together.", "The slab's two sides differ, so its energy and stress are their means, and any pair of numbers is in the order of the terminations.", "The slab is bare and stoichiometric. A learned potential (PET-OMat) chose its cut and starting positions, from which r²SCAN relaxed it, with its middle held. A reconstruction may have been missed, and no other thickness was tried."], "structure": {"cell": {"a": 3.031, "b": 10.037, "c": 7.709}, "sites": [["V", "4c", 0, 0.0359, 0.25], ["V", "8f", 0, 0.3734, 0.0459], ["Ge", "4c", 0, 0.7421, 0.25], ["N", "4a", 0, 0, 0]], "relaxed_in": "r²SCAN", "starting_structure": "a calculated one from the Materials Project", "slab": {"atoms": 20, "thickness_A": 15.4, "surface_cell": {"a": 3.03, "b": 5.24, "gamma": 73.2}}}, "values": {"mean_surface_energy_J_per_m2": 2.22, "work_function_eV": [3.88, 4.2], "mean_tensile_surface_stress_averaged_over_directions_N_per_m": 4.1, "outer_atoms_move_out_from_slab_middle_A": [{"V": -0.21}, {"V": -0.22, "Ge": 0.2}]}, "ground_state": {"method": "r²SCAN", "program": "dft", "energy_above_hull_meV_per_atom": 15, "magnetic_order": "none"}, "run_times": {"this_property": ["The learned potential PET-OMat, first guess at the structure, which DFT may not use (10 atoms): 6 s on 4 vCPUs (Intel Xeon).", "The learned potential PET-OMat, screening and relaxations of candidate slabs, 3 runs (at most 112 atoms): from 41 s (1 face) to 3.7 min (14 faces) on 16 vCPUs (Intel Xeon), summing to 5.2 min.", "r²SCAN relaxation in a fixed cell, 3 runs (cell with vacuum): from 30 s (30 atoms, 60 k-points, 5 steps) to 56 s (50 atoms, 30 k-points, 6 steps) on 16 vCPUs (AMD EPYC), summing to 2.4 min.", "r²SCAN single point, 6 runs: from 21 s (10 atoms, 1,782 k-points) to 70 s (20 atoms, 198 k-points, cell with vacuum) on 16 vCPUs (AMD EPYC), summing to 4.2 min.", "Together these used 3.1 vCPU-hours.", "These runs were for 3 cuts of its faces together."]}}